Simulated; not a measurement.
{"formula": "Na5SiP3", "space_group": "P2_1/c", "property": "band gap under pressure", "method": {"name": "r²SCAN, from cells of slightly less and more volume with the shape and atoms relaxed, at 0 K", "program": "dft", "known_error": "In our tests of r²SCAN on nine mostly stiff crystals without moments, the gap's dE/d ln V was on average 1.0 eV from the measured one and its dE/dP 7 meV per GPa, though a soft crystal's error per GPa can be many times that."}, "notes": ["The remaining notes are on the crystal's structure and ground state.", "The gap in r²SCAN is typically 20 to 30% too narrow, by our tests."], "caution": "Some of these results are doubtful; see the notes after them.", "values": {"gap_slope_with_pressure_meV_per_GPa": 24.8, "gap_slope_with_log_volume_eV": -0.82, "least_direct_gap_slope_with_log_volume_eV": -0.85, "hydrostatic_bulk_modulus_GPa": 33.0}, "structure": {"cell": {"a": 7.892, "b": 7.275, "c": 15.196, "beta": 120.67}, "sites": [["Na", "4e", 0.0541, 0.0076, 0.2427], ["Na", "4e", 0.2434, 0.5268, 0.5811], ["Na", "4e", 0.3369, 0.6556, 0.2583], ["Na", "4e", 0.3411, 0.1633, 0.9187], ["Na", "4e", 0.4131, 0.0156, 0.5881], ["Si", "4e", 0.0109, 0.1385, 0.5834], ["P", "4e", 0.019, 0.181, 0.4348], ["P", "4e", 0.2596, 0.7422, 0.4207], ["P", "4e", 0.2972, 0.2291, 0.7212]], "relaxed_in": "r²SCAN", "starting_structure": "a calculated one from the Materials Project"}, "ground_state": {"method": "r²SCAN", "program": "dft", "energy_above_hull_meV_per_atom": 0, "band_gap_eV": 1.66, "magnetic_order": "none"}, "notes_on_the_results": {"notes": ["With 2% less and more volume (steps of 0.02 in ln V), and the shape and atoms relaxed, the pressure changes by +0.69 and −0.63 GPa, which is a bulk modulus of 33.0 GPa. Each 1% of volume changes a by 0.22%, b by 0.39% and c by 0.26%, and the angles too.", "The r²SCAN gap changes by +17 meV when squeezed and by −16 meV when stretched, so dE/d ln V is −0.82 eV and dE/dP is 24.8 meV per GPa.", "The least direct gap changes by +17 meV when squeezed and by −17 meV when stretched, so its dE/d ln V is −0.85 eV and its dE/dP is 25.9 meV per GPa.", "A slope of under 1 eV in the volume is within the method's error, so even its sign is unsure."]}, "run_times": {"this_property": ["r²SCAN relaxation in a fixed cell, 7 runs (36 atoms, 60 k-points): from 22 s (4 steps) to 71 s (5 steps) on 16 vCPUs, summing to 4.5 min.", "r²SCAN single point with band energies, 3 runs (36 atoms, 18 k-points, bands at 42 k-points): 18 to 38 s each on 16 vCPUs (Intel Xeon), summing to 79 s.", "Together these used 93 vCPU-minutes."]}}